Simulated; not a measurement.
{"formula": "Ca2Ir2B", "space_group": "Immm", "property": "optical response and colour of a metal", "method": {"name": "r²SCAN", "program": "dft", "known_error": "In our tests on 21 metals, its reflectance near 633 nm missed the measured one by 4 percentage points in the median, but by 19 to 28 in copper, TiN and AuAl₂, and in an earlier test by 38 in VN."}, "notes": ["The spectrum is that of independent particles, without local fields or spin–orbit coupling. The free electrons' damping isn't calculated, but taken as 0.1 eV. The transitions between bands are smeared by 0.1 eV, and their lifetimes, which would smooth peaks and dips, are left out.", "A reflectance is a flat surface's at normal incidence, and the colour is that of its mirror reflection in daylight. They and ε are means over polarisations. The film is free-standing and has that mean ε, and the sunlight is AM1.5G. The sphere is far smaller than the wavelength, and a value for a range is a mean over photon energy. The dip is the lowest clear local minimum from 390 to 750 nm, and its place is only rough.", "The lowest plasmon is taken as the first energy at which ε₁ rises through zero with an ε₂ under 2, or under 5 if that zero is sharp. The strongest peak of energy loss can lie far higher. Over 8 eV ε₁ often grazes zero, so the plasmon can be many eV wide, and another zero could have counted. Its energy hasn't been tested against measurement."], "structure": {"cell": {"a": 3.24, "b": 6.015, "c": 9.177}, "sites": [["Ca", "4i", 0, 0, 0.296], ["Ir", "4g", 0, 0.2273, 0], ["B", "2b", 0, 0.5, 0.5]], "relaxed_in": "r²SCAN", "starting_structure": "a calculated one from the Alexandria database"}, "values": {"unscreened_plasma_energy_of_free_electrons_eV": 3.58, "least_unscreened_plasma_energy_over_polarisations_eV": 2.36, "polarisation_of_plasmon_and_onset": "along a", "lowest_plasmon_eV": 11.82, "interband_onset_eV": null, "reflectance_percent": {"450 nm": 47, "550 nm": 45, "633 nm": 41, "650 nm": 41}, "permittivity_at_633_nm": {"ε1": 7.3, "ε2": 11}, "dip_in_reflectance": {"wavelength_nm": 740, "reflectance_percent": 40}, "interband_ε2": {"0.5 eV": 44, "0.75 eV": 19, "1 eV": 16, "1.25 eV": 12, "1.5 eV": 9.9, "2 eV": 11, "3 eV": 14, "5 eV": 7.9}, "colour_CIELAB": {"L*": 72, "a*": -2, "b*": -3, "C*": 4}, "sunlight_absorbed_by_an_opaque_piece_percent": 54, "daylight_through_a_10_nm_film_percent": 33, "width_of_hyperbolic_range_eV": 0.0, "absorption_of_a_small_sphere_in_water_um2_per_um3": {"400 to 700 nm": 12, "700 to 1350 nm": 5.7}, "mean_interband_ε2_from_800_to_2500_nm": 17}, "ground_state": {"method": "r²SCAN", "program": "dft", "energy_above_hull_meV_per_atom": 90, "magnetic_order": "none"}, "notes_on_the_results": {"notes": ["The free electrons' plasma energy is 3.58 eV (5.2 along a, 2.4 along b and 2.4 along c). The plasmon is given for light polarised along a, where the crystal conducts best. That polarisation's ε₁ first rises through zero at 4.19 eV, but with an ε₂ of 5.3 that is too damped to count as a plasmon. The lowest zero that is sharp, or has little loss, is the plasmon at 11.82 eV.", "Up to 8 eV, the mean ε₂ of the transitions between bands has local peaks of 42 at 0.5 eV and 14 at 2.4 eV. For light polarised along a, the ε₂ of the transitions between bands is already over 1 at 0.3 eV, the lowest energy that is looked at, so no onset is given. A clear window, in which it stays under 1 just above the plasmon, is looked for only where the plasmon lies under 5 eV.", "At 633 nm, by axis, ε is −0.09 + 16i along a, 10 + 15i along b and 12 + 2.1i along c. Depending on the polarisation, it reflects 50% along a, 43% along b and 30% along c, a contrast of 20 points.", "Between 0.5 and 5 eV, a small sphere of it in water absorbs with its most prominent peak at 0.87 eV, where its cross-section for each volume is 7.6 μm² per μm³ and ε is −1.9 + 5.3i for the polarisation that absorbs most. By 5 eV that cross-section has risen further, to 48. The sphere's plasmon needs ε₁ near −3.5 and a small ε₂.", "From 0.68 eV to 4.19 eV, ε₁ is negative for one polarisation and positive for another, and that is the widest of several such stretches. But to count as hyperbolic it has to be larger in size than ε₂ in both, and no such range is 0.05 eV wide. Within that stretch it comes nearest at 1.36 eV, where ε is −13 + 20i along a, 13 + 13i along b and 5.8 + 2.3i along c."]}, "run_times": {"this_property": ["r²SCAN single point with independent-particle optics (5 atoms, 675 k-points, 76 bands, k·p interpolation between the k-points): 73 s on 4 vCPUs (Intel Xeon)."]}}